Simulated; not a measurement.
{"series": "Water molecules in amorphous In–Ga oxide (In:Ga = 2:1)", "what_changes": "the site", "about": "These values are gathered from the members' own records, and the series may have further members that aren't given here. A pair of members is compared in the methods that have both. The methods disagree on it if two put it in opposite orders, each by more than any stated margin, and it's otherwise too close to tell if one is within that margin. Signs are counted likewise. A percentage is null where the mean size is within the margin. Agreement between methods doesn't show that they're right.", "quantities": [{"quantity": "the formation energy at charge 0, as two hydroxyls, in eV", "methods_and_checks": ["Plane-wave PAW DFT in our DFT code, in periodic amorphous cells of about 72 metal atoms that a learned potential quenched and r²SCAN relaxed. r²SCAN found the structures, and the hybrids are single points there. DD-PBE0 has 1/ε∞ of exact exchange, and HISS is a double range-separated hybrid. Each site is an O that was chosen beside its cell's widest void. \"HSE06, relaxed\" is no single point, but has each structure converged again in HSE06. At each charge DFT relaxed starting structures about the site. Where a first round of those gave a form of the wanted sort, with an even number of electrons, a learned potential proposed more. The lowest form of that sort was taken, which needn't be the lowest in the cell. Where hops were searched, it then settled, step by step, into any lower minimum that it reaches with its charge kept, either over less than 0.2 eV or, if that minimum is no hop away, by a way no higher than its lowest hop. The film wasn't annealed about it. Only the neutral molecule was searched, whole or split into two hydroxyls. For those, each H in turn was also tried on every O within 6 Å of the chosen one, so they needn't be neighbours. The first starts lay within about 3.5 Å of the chosen O, and were followed wherever they relaxed to. No dispersion correction was added, which would lower a molecule's energy in the film. Its turning and rattling are treated as harmonic vibrations, which is crude in a wide void. A formation energy counts from the free molecule at rest. A site that has no such form, as one that traps nothing, has no value. At 30 sites of ten such defects in three compositions, r²SCAN's search was repeated with up to twice the starts and other random shakes. Of their 55 forms, 51 kept their energy within 0.05 eV. The other four differed by 0.3 to 0.5 eV (20 to 35% of r²SCAN's mean gap), two each way, so a search can miss a lower form. In cells four times as large, relaxed again in r²SCAN at the lower cutoff and with no new search, 55 formation energies moved by 0.13 eV, and 39 levels by 0.12 (root mean squares; both about 9% of that gap). Those of charged added O, of two holes and of two trapped electrons moved by up to 0.5. At the same structures, 16 r²SCAN levels differed in VASP by 0.04 eV, and 47 formation energies by 0.08 (root mean squares; 3 and 6% of that gap). No energy or level of this defect in an amorphous film was compared with a measurement, so those and their trends with composition are unchecked. In crystals, the enthalpies of making Zn(OH)₂, GaOOH and In(OH)₃ from their metals' oxides and water vapour were compared with measured ones, at 298 K and with r²SCAN's harmonic modes. HSE06's were 20% off (0.14 eV for each H₂O; a root mean square), within our bar of 0.2 eV, DD-PBE0's 19%, HISS's 18% and r²SCAN's 6%. HSE06's changes between metals were off by 97% of the measured changes (0.2 eV), which misses our bar of 50%, mostly as it binds GaOOH's water too weakly. The other hybrids' were about as far off, and r²SCAN's by 25%."], "members": [{"member": "cell 1, site 98", "r²SCAN": -1.33, "HSE06": -0.96, "DD-PBE0": -0.99, "HISS": -1.09, "HSE06, relaxed": -0.94}, {"member": "cell 2, site 76", "r²SCAN": -0.89, "HSE06": -0.65, "DD-PBE0": -0.68, "HISS": -0.93, "HSE06, relaxed": -0.62}, {"member": "cell 3, site 142", "r²SCAN": -1.59, "HSE06": -1.3, "DD-PBE0": -1.32, "HISS": -1.51, "HSE06, relaxed": -1.3}, {"member": "cell 4, site 137", "r²SCAN": -1.45, "HSE06": -1.12, "DD-PBE0": -1.15, "HISS": -1.25, "HSE06, relaxed": -1.1}, {"member": "cell 5, site 177", "r²SCAN": -0.99, "HSE06, relaxed": -0.71}, {"member": "cell 6, site 177", "r²SCAN": -1.6, "HSE06": -1.32, "DD-PBE0": -1.34, "HISS": -1.42, "HSE06, relaxed": -1.32}, {"member": "cell 7, site 140", "r²SCAN": -0.66, "HSE06": -0.35, "DD-PBE0": -0.37, "HISS": -0.45, "HSE06, relaxed": -0.34}, {"member": "cell 8, site 120", "note": "Its defect led to a lower form of the cell.", "r²SCAN": -0.82, "HSE06": -0.36, "DD-PBE0": -0.38, "HISS": -0.36, "HSE06, relaxed": -0.36}]}, {"quantity": "the formation energy at charge 0, as a whole molecule, in eV", "methods_and_checks": ["Plane-wave PAW DFT in our DFT code, in periodic amorphous cells of about 72 metal atoms that a learned potential quenched and r²SCAN relaxed. r²SCAN found the structures, and the hybrids are single points there. DD-PBE0 has 1/ε∞ of exact exchange, and HISS is a double range-separated hybrid. Each site is an O that was chosen beside its cell's widest void. \"HSE06, relaxed\" is no single point, but has each structure converged again in HSE06. At each charge DFT relaxed starting structures about the site. Where a first round of those gave a form of the wanted sort, with an even number of electrons, a learned potential proposed more. The lowest form of that sort was taken, which needn't be the lowest in the cell. Where hops were searched, it then settled, step by step, into any lower minimum that it reaches with its charge kept, either over less than 0.2 eV or, if that minimum is no hop away, by a way no higher than its lowest hop. The film wasn't annealed about it. Only the neutral molecule was searched, whole or split into two hydroxyls. For those, each H in turn was also tried on every O within 6 Å of the chosen one, so they needn't be neighbours. The first starts lay within about 3.5 Å of the chosen O, and were followed wherever they relaxed to. No dispersion correction was added, which would lower a molecule's energy in the film. Its turning and rattling are treated as harmonic vibrations, which is crude in a wide void. A formation energy counts from the free molecule at rest. A site that has no such form, as one that traps nothing, has no value. At 30 sites of ten such defects in three compositions, r²SCAN's search was repeated with up to twice the starts and other random shakes. Of their 55 forms, 51 kept their energy within 0.05 eV. The other four differed by 0.3 to 0.5 eV (20 to 35% of r²SCAN's mean gap), two each way, so a search can miss a lower form. In cells four times as large, relaxed again in r²SCAN at the lower cutoff and with no new search, 55 formation energies moved by 0.13 eV, and 39 levels by 0.12 (root mean squares; both about 9% of that gap). Those of charged added O, of two holes and of two trapped electrons moved by up to 0.5. At the same structures, 16 r²SCAN levels differed in VASP by 0.04 eV, and 47 formation energies by 0.08 (root mean squares; 3 and 6% of that gap). No energy or level of this defect in an amorphous film was compared with a measurement, so those and their trends with composition are unchecked. In crystals, the enthalpies of making Zn(OH)₂, GaOOH and In(OH)₃ from their metals' oxides and water vapour were compared with measured ones, at 298 K and with r²SCAN's harmonic modes. HSE06's were 20% off (0.14 eV for each H₂O; a root mean square), within our bar of 0.2 eV, DD-PBE0's 19%, HISS's 18% and r²SCAN's 6%. HSE06's changes between metals were off by 97% of the measured changes (0.2 eV), which misses our bar of 50%, mostly as it binds GaOOH's water too weakly. The other hybrids' were about as far off, and r²SCAN's by 25%."], "members": [{"member": "cell 1, site 98", "r²SCAN": -0.64, "HSE06": -0.22, "DD-PBE0": -0.24, "HISS": -0.24, "HSE06, relaxed": -0.22}, {"member": "cell 2, site 76", "r²SCAN": -0.27, "HSE06": 0.1, "DD-PBE0": 0.08, "HISS": 0.05, "HSE06, relaxed": 0.11}, {"member": "cell 3, site 142", "r²SCAN": -0.77, "HSE06": -0.49, "DD-PBE0": -0.52, "HISS": -0.67, "HSE06, relaxed": -0.5}, {"member": "cell 4, site 137", "r²SCAN": -0.99, "HSE06": -0.73, "DD-PBE0": -0.75, "HISS": -0.89}, {"member": "cell 5, site 177", "r²SCAN": -0.12, "HSE06": 0.26, "DD-PBE0": 0.24, "HISS": 0.22}, {"member": "cell 6, site 177", "r²SCAN": -1.43, "HSE06": -1.17, "DD-PBE0": -1.19, "HISS": -1.29, "HSE06, relaxed": -1.2}, {"member": "cell 7, site 140", "r²SCAN": -0.69, "HSE06": -0.37, "DD-PBE0": -0.39, "HISS": -0.46, "HSE06, relaxed": -0.36}, {"member": "cell 8, site 120", "note": "Its defect led to a lower form of the cell.", "r²SCAN": 0.25, "HSE06": 0.6, "DD-PBE0": 0.58, "HISS": 0.5, "HSE06, relaxed": 0.59}], "agreement": {"margin": 0.05, "all methods": {"on_each_member's_sign": {"agree": 6, "disagree": 2}, "on_each_pair's_order": {"agree": 27, "disagree": 0, "too_close_to_tell": 1}}, "HSE06 against r²SCAN": {"on_each_member's_sign": {"agree": 6, "disagree": 2}, "on_each_pair's_order": {"agree": 27, "disagree": 0, "too_close_to_tell": 1}, "mean_difference": 0.33, "mean_absolute_difference_as_percent_of_the_mean_size": 51.2, "mean_absolute_difference_in_changes_between_members_as_percent_of_their_mean_size": 11.4}, "DD-PBE0 against r²SCAN": {"on_each_member's_sign": {"agree": 6, "disagree": 2}, "on_each_pair's_order": {"agree": 27, "disagree": 0, "too_close_to_tell": 1}, "mean_difference": 0.309, "mean_absolute_difference_as_percent_of_the_mean_size": 47.9, "mean_absolute_difference_in_changes_between_members_as_percent_of_their_mean_size": 11.6}, "HISS against r²SCAN": {"on_each_member's_sign": {"agree": 6, "disagree": 1, "too_close_to_tell": 1}, "on_each_pair's_order": {"agree": 27, "disagree": 0, "too_close_to_tell": 1}, "mean_difference": 0.235, "mean_absolute_difference_as_percent_of_the_mean_size": 36.4, "mean_absolute_difference_in_changes_between_members_as_percent_of_their_mean_size": 21.9}, "HSE06, relaxed against r²SCAN": {"on_each_member's_sign": {"agree": 5, "disagree": 1}, "on_each_pair's_order": {"agree": 14, "disagree": 0, "too_close_to_tell": 1}, "mean_difference": 0.328, "mean_absolute_difference_as_percent_of_the_mean_size": 48.6, "mean_absolute_difference_in_changes_between_members_as_percent_of_their_mean_size": 13.0}}}, {"quantity": "the energy of the lowest two hydroxyls over the lowest whole molecule's, in eV", "methods_and_checks": ["Plane-wave PAW DFT in our DFT code, in periodic amorphous cells of about 72 metal atoms that a learned potential quenched and r²SCAN relaxed. r²SCAN found the structures, and the hybrids are single points there. DD-PBE0 has 1/ε∞ of exact exchange, and HISS is a double range-separated hybrid. Each site is an O that was chosen beside its cell's widest void. \"HSE06, relaxed\" is no single point, but has each structure converged again in HSE06. At each charge DFT relaxed starting structures about the site. Where a first round of those gave a form of the wanted sort, with an even number of electrons, a learned potential proposed more. The lowest form of that sort was taken, which needn't be the lowest in the cell. Where hops were searched, it then settled, step by step, into any lower minimum that it reaches with its charge kept, either over less than 0.2 eV or, if that minimum is no hop away, by a way no higher than its lowest hop. The film wasn't annealed about it. Only the neutral molecule was searched, whole or split into two hydroxyls. For those, each H in turn was also tried on every O within 6 Å of the chosen one, so they needn't be neighbours. The first starts lay within about 3.5 Å of the chosen O, and were followed wherever they relaxed to. No dispersion correction was added, which would lower a molecule's energy in the film. Its turning and rattling are treated as harmonic vibrations, which is crude in a wide void. A formation energy counts from the free molecule at rest. A site that has no such form, as one that traps nothing, has no value. At 30 sites of ten such defects in three compositions, r²SCAN's search was repeated with up to twice the starts and other random shakes. Of their 55 forms, 51 kept their energy within 0.05 eV. The other four differed by 0.3 to 0.5 eV (20 to 35% of r²SCAN's mean gap), two each way, so a search can miss a lower form. In cells four times as large, relaxed again in r²SCAN at the lower cutoff and with no new search, 55 formation energies moved by 0.13 eV, and 39 levels by 0.12 (root mean squares; both about 9% of that gap). Those of charged added O, of two holes and of two trapped electrons moved by up to 0.5. At the same structures, 16 r²SCAN levels differed in VASP by 0.04 eV, and 47 formation energies by 0.08 (root mean squares; 3 and 6% of that gap). No energy or level of this defect in an amorphous film was compared with a measurement, so those and their trends with composition are unchecked. In crystals, the enthalpies of making Zn(OH)₂, GaOOH and In(OH)₃ from their metals' oxides and water vapour were compared with measured ones, at 298 K and with r²SCAN's harmonic modes. HSE06's were 20% off (0.14 eV for each H₂O; a root mean square), within our bar of 0.2 eV, DD-PBE0's 19%, HISS's 18% and r²SCAN's 6%. HSE06's changes between metals were off by 97% of the measured changes (0.2 eV), which misses our bar of 50%, mostly as it binds GaOOH's water too weakly. The other hybrids' were about as far off, and r²SCAN's by 25%."], "members": [{"member": "cell 1, site 98", "r²SCAN": -0.68, "HSE06": -0.74, "DD-PBE0": -0.75, "HSE06, relaxed": -0.73}, {"member": "cell 2, site 76", "r²SCAN": -0.62, "HSE06": -0.75, "DD-PBE0": -0.76, "HISS": -0.98, "HSE06, relaxed": -0.73}, {"member": "cell 3, site 142", "r²SCAN": -0.82, "HSE06": -0.8, "HISS": -0.84, "HSE06, relaxed": -0.8}, {"member": "cell 4, site 137", "r²SCAN": -0.46, "HSE06": -0.39, "DD-PBE0": -0.4, "HISS": -0.36}, {"member": "cell 5, site 177", "r²SCAN": -0.87, "HSE06": -1.07, "DD-PBE0": -1.09, "HISS": -1.39}, {"member": "cell 6, site 177", "r²SCAN": -0.17, "HSE06": -0.15, "DD-PBE0": -0.15, "HISS": -0.13, "HSE06, relaxed": -0.12}, {"member": "cell 7, site 140", "r²SCAN": 0.03, "HSE06": 0.02, "DD-PBE0": 0.02, "HISS": 0.01, "HSE06, relaxed": 0.02}, {"member": "cell 8, site 120", "note": "Its defect led to a lower form of the cell.", "r²SCAN": -1.07, "HSE06": -0.96, "DD-PBE0": -0.96, "HISS": -0.86, "HSE06, relaxed": -0.94}]}]}